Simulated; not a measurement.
{"formula": "Sr2Cu3InSn4", "space_group": "P-4m2", "property": "orbital make-up of the electronic states", "method": {"name": "r²SCAN, with Löwdin's projections of the states", "program": "our DFT code", "known_error": "In our tests on 61 crystals, our DFT code and VASP agreed within 0.05 eV on a centre and 1 point on a share nine times in ten, but another choice of orbitals often changes a share by 10 to 60% of itself, and typically moves a centre by 0.1 eV, or by 0.3 for an early metal's d and 0.7 for a metal's p."}, "notes": ["Our DFT code projects the states on free atoms' orbitals, made orthogonal by Löwdin's method, and our own script averages over energy, so counts and shares are approximate.", "A shell's centre is the mean energy of the middle 80% of its filled states, over all its element's atoms, and its marks are the means around their 10% and 90% points. Its count includes its share of the bonds, so a formally empty shell has one too.", "Energies are from the Fermi level, and states are counted down to −12 eV, or −17 for In 5s, In 5p, Sn 5s and Sn 5p. A shell may have gaps between its marks, so its centre is a mean and needn't be a level. Weight in a distant band can pull a mark far out, and the centre too.", "Densities of states are of both spins, and are converged to about 5%, except beside narrow peaks and in dips. Those at the Fermi level are averaged over about 0.1 eV, so beside a steep edge they take in its tail.", "The rest of the states lies in shells that aren't named, such as most elements' outer s, or in no orbital, as between the atoms. Most metals' empty p shells aren't projected on, so their neighbours' counts and shares take in part of that weight.", "The empty d shell of Sr is projected on for the shares, and not for the counts.", "The d shell of Sr is wide enough to take in part of the neighbours' states, so its weight at the Fermi level can be too high.", "These states are calculated without spin–orbit coupling, which would split In 5p and Sn 5p.", "The remaining notes are on the crystal's structure and ground state.", "r²SCAN puts grey tin, the reference for Sn, about 0.1 eV per atom too far below white tin, the metal (against the real difference in Mehl et al., arXiv:2010.07168). So a metal's formation energy can be about 0.1 eV too high for each Sn atom, as our fit to measured intermetallics also finds, with a wide scatter. That changes its energy above the hull only where elemental Sn is a competing phase."], "values": {"filled_shells": {"Cu 3d": {"electrons_per_atom": 9.8, "centre_eV": -3.08, "lower_mark_eV": -3.7, "upper_mark_eV": -2.2}, "In 5s": {"electrons_per_atom": 1.1, "centre_eV": -6.51, "lower_mark_eV": -9.5, "upper_mark_eV": -2.6}, "In 5p": {"electrons_per_atom": 2.3, "centre_eV": -3.84, "lower_mark_eV": -8.2, "upper_mark_eV": -1.0}, "Sn 5s": {"electrons_per_atom": 1.5, "centre_eV": -7.44, "lower_mark_eV": -9.7, "upper_mark_eV": -2.6}, "Sn 5p": {"electrons_per_atom": 3.3, "centre_eV": -2.71, "lower_mark_eV": -6.1, "upper_mark_eV": -0.6}}, "states_at_the_fermi_level_per_eV_per_atom": 0.3, "mean_states_per_eV_per_atom_in_ranges_from_the_fermi_level": {"−1.5 to 0 eV": 0.44, "−0.3 to 0 eV": 0.35, "0 to 0.3 eV": 0.27, "0 to 1.5 eV": 0.22}, "shares_at_the_fermi_level_percent": {"Sn 5p": 54, "Sr 4d": 17, "Cu 3d": 11, "Sn 5s": 6, "In 5p": 3, "In 5s": 1, "the rest": 8}, "states_at_the_fermi_level_per_eV_per_atom_of_its_element": {"Sr 4d": 0.26, "Cu 3d": 0.11, "In 5s": 0.033, "In 5p": 0.1, "Sn 5s": 0.042, "Sn 5p": 0.4}}, "structure": {"cell": {"a": 4.503, "c": 11.616}, "sites": [["Sr", "2g", 0, 0.5, 0.2591], ["Cu", "1a", 0, 0, 0], ["Cu", "2g", 0, 0.5, 0.6294], ["In", "1b", 0.5, 0.5, 0], ["Sn", "1c", 0.5, 0.5, 0.5], ["Sn", "1d", 0, 0, 0.5], ["Sn", "2g", 0, 0.5, 0.8517]], "relaxed_in": "r²SCAN", "starting_structure": "a calculated one from the Alexandria database"}, "ground_state": {"method": "r²SCAN", "program": "our DFT code", "energy_above_hull_meV_per_atom": 22, "magnetic_order": "none"}, "notes_on_the_results": {"notes": ["Within 1.5 eV of the Fermi level the density of states, per eV and atom and averaged over about 0.1 eV, is highest (0.62) at the lower end of that range. Within 1.5 eV of the Fermi level it is lowest (0.075) at +0.90 eV."]}, "run_times": {"this_property": ["Our DFT code, r²SCAN single point with density of states, 2 runs (10 atoms, 192 k-points, 1,350-point k-mesh for the density of states): 38 to 41 s each on 16 vCPUs (AMD EPYC).", "Of these, the runs added for the analysis of the shells (methods run: r²SCAN) used 10 vCPU-minutes.", "Of these, the runs added for the analysis of the Fermi level (methods run: r²SCAN) used 11 vCPU-minutes.", "A calculation may also rest on runs that weren't added for it."]}}